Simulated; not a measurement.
{"title": "HF breaking the Si–O back bond of (*O)₃SiF, with a neighbouring group of the surface as the proton's relay, on amorphous SiO₂ with 4.1 OH per nm², at site 3", "sort": "cleavage of a back bond", "process": "chemical etching, by neutral molecules or atoms in a vacuum, with no ions, light or solvent", "equation": "(*O)₃SiF + HF(g) → (*O)₂SiF₂ + *OH", "notation": "A star marks an atom that is bound to the rest of the solid, a dot a dangling bond, and (g) one molecule or atom in the gas.", "surface": "amorphous SiO₂ with 4.1 OH per nm². On the reacting Si atom, F took the place of OH. The values are those of this slab's site 3 alone, and a glass's other sites can differ widely, even with the same formula.", "molecules": ["HF, hydrogen fluoride"], "series": [{"series": "A molecule breaks one of a surface atom's bonds (the etchant: HF; the surface: amorphous SiO₂ with 4.1 OH per nm²; the site: 3; the bond: to *O (a back bond); the atom's end groups: F; the atom's bonds to the solid: 3)", "what_changes": "the proton's relay", "here": "a group of the surface"}, {"series": "A molecule breaks one of a surface atom's bonds (the etchant: HF; the proton's relay: a group of the surface; the surface: amorphous SiO₂ with 4.1 OH per nm²; the site: 3; the bond: to *O (a back bond); the atom's bonds to the solid: 3)", "what_changes": "the atom's end groups", "here": "F"}, {"series": "A molecule breaks one of a surface atom's bonds (the etchant: HF; the proton's relay: a group of the surface; the atom's end groups: F; the atom's bonds to the solid: 3; the kind of bond: one to the solid)", "what_changes": "the surface and its site, and where an atom has unlike bonds the one that breaks", "here": "amorphous SiO₂ with 4.1 OH per nm²; site 3; (*O)₃SiF; bond to *O (a back bond)"}, {"series": "A molecule breaks one of a surface atom's bonds (the etchant: HF; the proton's relay: a group of the surface; the surface: amorphous SiO₂ with 4.1 OH per nm²; the site: 3; the atom's end groups at first: F; the kind of bond: one to the solid; the earlier steps' gas: HF)", "what_changes": "the number of earlier steps on that atom", "here": "0, (*O)₃SiF, bond to *O (a back bond)"}], "method": {"slab": "The slab was cut from a glass that the learned potential PET-MAD-S 1.6 quenched from the melt, and that r²SCAN+rVV10 relaxed to zero stress. Its lower part is held, and the cut bonds there are capped with H or OH. That potential chose which silanols to condense, and annealed the top, and r²SCAN+rVV10 then chose among several forms. For this record DFT relaxed all but the 34 held atoms of the slab's 100 (Si₂₉H₁₁O₅₉F), in a periodic cell of 12.05 by 12.04 Å at 91° (1.45 nm²) that is 25 Å high.", "dft": "Plane-wave PAW DFT, with a cutoff of 570 eV (around which the plane waves fade out), the Γ point alone, Gaussian smearing of 0.01 eV and a dipole correction. Each gas is one molecule in a box, at the same cutoff. Structures were converged on r²SCAN+rVV10's own forces, to 0.03 eV/Å unless a doubt says otherwise, by our optimiser, in which a learned potential only chooses the next point. Each energy is then a single point with a search for lower electronic states, magnetic ones included. The values in HSE06-D3(BJ), rev-vdW-DF2, RPBE and ωB97M-V are such single points on r²SCAN+rVV10's structures, and not those methods' own minima or saddles. RPBE has no dispersion term, so can put a state that dispersion binds, as it does a large adsorbed molecule, far too high.", "search": "Paths were searched with the potential PET-MAD (PET-MAD-S 1.6, learned from r²SCAN without spin), with D3(BJ) added. From 3 choices of reacting atoms it relaxed 172 poses with the bonds half made, tried to climb from 22 of them to saddles, and drove the bonds from 16 other starts, and found 24 paths, repeats included. 5 of the lowest paths were then tried in DFT. The record gives one that runs downhill from the gas if there is one, and otherwise the lowest, preferring those without side reactions. Each saddle has a negative curvature in DFT, and was followed down on both sides. A lower path, or another reaction altogether, may exist. Any barrier between the gas and the path's start wasn't searched for in DFT. Beside those counts, a second search from 33 new starts, with another learned potential, offered DFT two further paths. The lowest product was also sought by a second search, from new starts. Paths were only sought at the bonds that have a relay nearby, but products at any of the site's like bonds.", "clusters": "A value “on a cluster” is the slab's in ωB97M-V, plus the named method's less ωB97M-V's on H8F2O4Si3, which is cut from each structure around the reacting atoms, with H on its 6 cut bonds. A gas is its own cluster. Those runs are the DFT code's, all-electron and scalar-relativistic, with the functionals in x2c-TZVPPall with added diffuse functions, and with no counterpoise correction. CCSD(T) is on restricted Hartree–Fock orbitals, with a frozen core and frozen natural orbitals, in x2c-TZVPPall, and MP2 adds the step to x2c-QZVPPall with diffuse functions, without extrapolating. Whatever the cluster leaves out, such as most of a molecule's binding by dispersion, stays the hybrid's. As a test of the cut, the change from r²SCAN+rVV10 to ωB97M-V in the barrier differs by 0.06 eV between cluster and slab, or 4% of that value. The lowest product has a cluster of its own, around its reacting atoms and any other changed bonds, which is cut from the surface before the step too. No test of that cut is given.", "zero_point_terms": "They are harmonic, from the vibrations of 11 atoms at and around the reacting bonds, with all the others held.", "warnings": "The optimiser's points go through the program's interface for dynamics, which can warn of a trajectory's energy whenever the search jumps to an unrelated structure. A real change of electronic state at a given structure shows against its single point, and is then listed as a doubt."}, "known_errors": ["Where 17 saddles from the same search were set against experiments, mostly for small molecules on silicon and metals, r²SCAN+rVV10's energy from the gas was off by 0.38 eV on average (70% of their mean size), and too low in 16. Against seven measured activation energies of eliminations from silanes, halodisilanes and germanes in the gas, r²SCAN+rVV10 with zero-point terms was off by 0.18 eV on average (8%), and missed our mark on the changes between like reactions (0.28 eV off, or about 100% of their mean size). On those molecules ωB97M-V (7%) and CCSD(T) (5%) met our marks. The highest step of one atom's removal didn't predict the measured activation energies of eight whole etches of Si and SiO₂, and missed our mark. Three of those, all by halogens or their atoms, had a stage for which no path to a stable product was found, and the other five were off by 0.8 eV on average (about 80%).", "In a random 44 steps with a whole barrier, a harder search from another seed moved that by a mean 0.04 eV (3%), and lowered no highest saddle by over 0.05 eV, but in two it found only a barrier 0.3 or 0.5 eV (5 or 48%) higher. Of eight with a partial or stray path, it lowered one by 1.05 eV (75% of those barriers' mean). Of 11 with no barrier, it gave a saddle in one. ", "Energies are electronic ones, extrapolated to no smearing, with no zero-point, thermal or entropy terms and no spin–orbit coupling. They hold for this slab and coverage, and the slab's size wasn't varied for this case."], "doubts": ["This is one patch of 1.5 nm² of one glass, whose sites differ from each other and from other patches'. It has strained small rings, and hollows about 5 Å deep."], "reacting_bonds": {"mechanism_searched": "The reacting Si atom gains F, and the O atom from which it parts gains H. The proton goes by way of a neighbouring group of the surface, which takes it and gives up one of its own.", "site_and_mechanism": "by a relay", "bonds_to_form": ["Si79–F101", "O96–H102", "O68–H97"], "bonds_to_break": ["F101–H102", "O96–H97", "Si79–O68"]}, "outcome": "Two saddles were found on the path.", "values": [{"quantity": "barrier", "definition": "The energy of saddle 2 less that of the adsorbed complex. It's the path's largest rise from a minimum to a later saddle. The path itself starts 0.19 eV above the latter, and no barrier between those two was calculated.", "eV": {"r²SCAN+rVV10": 1.66, "CCSD(T) on a cluster": 1.79, "HSE06-D3(BJ)": 1.76, "rev-vdW-DF2": 1.63, "RPBE": 1.88, "ωB97M-V": 1.66}, "agreement": "The slab's 4 methods with dispersion span 0.13 eV, or 8% of r²SCAN+rVV10's value.", "zero_point_term_to_add_eV": {"r²SCAN+rVV10": 0.01}}, {"quantity": "saddle's energy from the gas", "definition": "The energy of saddle 2 less that of the reactants apart. It's negative where the saddle lies below the gas's level.", "eV": {"r²SCAN+rVV10": 0.96, "CCSD(T) on a cluster": 1.19, "HSE06-D3(BJ)": 1.17, "rev-vdW-DF2": 1.04, "RPBE": 1.59, "ωB97M-V": 1.05}, "agreement": "The slab's 4 methods with dispersion agree on the sign, and span 0.21 eV, or 22% of r²SCAN+rVV10's value. RPBE, without dispersion, has the same sign as r²SCAN+rVV10.", "zero_point_term_to_add_eV": {"r²SCAN+rVV10": 0.11}}, {"quantity": "reverse barrier", "definition": "The energy of saddle 2 less that of the path's end. It's the largest such rise on the way back from the path's end.", "eV": {"r²SCAN+rVV10": 2.46, "CCSD(T) on a cluster": 2.63, "HSE06-D3(BJ)": 2.55, "rev-vdW-DF2": 2.42, "RPBE": 2.79, "ωB97M-V": 2.51}, "agreement": "The slab's 4 methods with dispersion span 0.13 eV, or 5% of r²SCAN+rVV10's value.", "zero_point_term_to_add_eV": {"r²SCAN+rVV10": 0.03}}, {"quantity": "adsorption energy", "definition": "The energy of the adsorbed complex less that of the reactants apart. It's negative where the gas binds, before it reacts. Only places near the reacting sites were searched.", "eV": {"r²SCAN+rVV10": -0.69, "CCSD(T) on a cluster": -0.61, "HSE06-D3(BJ)": -0.59, "rev-vdW-DF2": -0.59, "RPBE": -0.29, "ωB97M-V": -0.62}, "agreement": "The slab's 4 methods with dispersion agree on the sign, and span 0.10 eV, or 14% of r²SCAN+rVV10's value. RPBE, without dispersion, has the same sign as r²SCAN+rVV10.", "zero_point_term_to_add_eV": {"r²SCAN+rVV10": 0.1}}, {"quantity": "reaction energy", "definition": "The energy of the path's end less that of the reactants apart. It's negative where the step releases energy. The product is the minimum in which this path ends, and may not be the lowest.", "eV": {"r²SCAN+rVV10": -1.5, "CCSD(T) on a cluster": -1.44, "HSE06-D3(BJ)": -1.38, "rev-vdW-DF2": -1.38, "RPBE": -1.21, "ωB97M-V": -1.47}, "agreement": "The slab's 4 methods with dispersion agree on the sign, and span 0.12 eV, or 8% of r²SCAN+rVV10's value. RPBE, without dispersion, has the same sign as r²SCAN+rVV10.", "zero_point_term_to_add_eV": {"r²SCAN+rVV10": 0.08}}, {"quantity": "reaction energy to the lowest product found", "definition": "The same equation's energy, to the lowest product of a separate search over sites and conformers, which a learned potential proposed and DFT relaxed. No path to that product was calculated. This case's series take this value. Its route or site: by a relay. In it O68 is bonded to H97 and Si62; Si79 is bonded to F100, F101, O80 and O70; O96 is bonded to H102 and Si72; H97 is bonded to O68; F101 is bonded to Si79; H102 is bonded to O96.", "eV": {"r²SCAN+rVV10": -1.66, "CCSD(T) on a cluster": -1.6, "HSE06-D3(BJ)": -1.54, "rev-vdW-DF2": -1.53, "RPBE": -1.3, "ωB97M-V": -1.61}, "agreement": "The slab's 4 methods with dispersion agree on the sign, and span 0.13 eV, or 8% of r²SCAN+rVV10's value. RPBE, without dispersion, has the same sign as r²SCAN+rVV10."}], "rate_constants": {"about": "log₁₀ of rates in s⁻¹ over one saddle at one site, by harmonic transition-state theory. Each takes its method's energies, and r²SCAN+rVV10's quantum vibrations of the atoms that the zero-point terms cover, with those under 50 cm⁻¹ raised to that. The spread is that of the methods with dispersion. It isn't the whole error, since tunnelling, other paths, anharmonic motion and the other atoms' entropy are left out. None is given where a barrier is too low for the theory, or from a molecule that the method binds by under 3kT. They haven't been checked against measurements, and aren't rates of growth or etching.", "tables": [{"of": "From the gas over saddle 2. It's for a free site and an ideal gas at 1 Torr, and holds while adsorbed molecules mostly desorb again. None is given where they would mostly fill the site.", "rates": [{"celsius": 25, "log10_per_second": {"r²SCAN+rVV10": null, "CCSD(T) on a cluster": -19.3, "HSE06-D3(BJ)": -19.2, "rev-vdW-DF2": -17.0, "RPBE": -26.1, "ωB97M-V": -17.0}}, {"celsius": 250, "log10_per_second": {"r²SCAN+rVV10": -8.2, "CCSD(T) on a cluster": -10.3, "HSE06-D3(BJ)": -10.2, "rev-vdW-DF2": -9.0, "RPBE": -14.2, "ωB97M-V": -9.0}, "spread_in_decades": 2.1}, {"celsius": 600, "log10_per_second": {"r²SCAN+rVV10": -4.2, "CCSD(T) on a cluster": -5.5, "HSE06-D3(BJ)": -5.4, "rev-vdW-DF2": -4.7, "RPBE": -7.8, "ωB97M-V": -4.7}, "spread_in_decades": 1.3}]}, {"of": "From the adsorbed complex over saddle 2. The molecule can desorb instead, so this doesn't rank gases by how readily they react.", "rates": [{"celsius": 25, "log10_per_second": {"r²SCAN+rVV10": -16.0, "CCSD(T) on a cluster": -18.3, "HSE06-D3(BJ)": -17.8, "rev-vdW-DF2": -15.6, "RPBE": -19.7, "ωB97M-V": -16.1}, "spread_in_decades": 2.7}, {"celsius": 250, "log10_per_second": {"r²SCAN+rVV10": -3.9, "CCSD(T) on a cluster": -5.2, "HSE06-D3(BJ)": -4.9, "rev-vdW-DF2": -3.7, "RPBE": -6.0, "ωB97M-V": -4.0}, "spread_in_decades": 1.5}, {"celsius": 600, "log10_per_second": {"r²SCAN+rVV10": 2.5, "CCSD(T) on a cluster": 1.7, "HSE06-D3(BJ)": 1.9, "rev-vdW-DF2": 2.6, "RPBE": null, "ωB97M-V": 2.4}, "spread_in_decades": 0.9}]}, {"of": "Backwards from the path's end over saddle 2.", "rates": [{"celsius": 25, "log10_per_second": {"r²SCAN+rVV10": -30.3, "CCSD(T) on a cluster": -33.0, "HSE06-D3(BJ)": -31.8, "rev-vdW-DF2": -29.6, "RPBE": -35.9, "ωB97M-V": -31.1}, "spread_in_decades": 3.4}, {"celsius": 250, "log10_per_second": {"r²SCAN+rVV10": -12.4, "CCSD(T) on a cluster": -14.0, "HSE06-D3(BJ)": -13.3, "rev-vdW-DF2": -12.0, "RPBE": -15.6, "ωB97M-V": -12.9}, "spread_in_decades": 2.0}, {"celsius": 600, "log10_per_second": {"r²SCAN+rVV10": -3.0, "CCSD(T) on a cluster": -4.0, "HSE06-D3(BJ)": -3.5, "rev-vdW-DF2": -2.8, "RPBE": -4.9, "ωB97M-V": -3.3}, "spread_in_decades": 1.2}]}]}, "notes": ["The path was built on another form of the surface, to which the potential relaxed it. In DFT that lies 0.03 eV below the prepared one, whose place it takes as the reference."], "states": {"about": "All of these are r²SCAN+rVV10's, unless a key names another method. An atom's number is its place in the cell, and a bonded neighbour is any atom within about 1.3 times the sum of the covalent radii, which at a saddle can be a mere contact. Energies count from the surface before the step, with any arriving gas far away. An imaginary wavenumber is from DFT's curvature along a direction that the optimiser's model gave, so its size is a lower limit. Stiff vibrations are the harmonic ones above 1300 cm⁻¹, of the atoms around the reacting bonds alone. A slab's gap and edges are those of the whole thin slab at its k-points, surface states and underside included, so they aren't the material's own. Where a molecule has no bound empty level, its LUMO is a state of its box. The dipole is the whole cell's, and is positive where its positive end is on top.", "in_order": [{"state": "the surface before the step", "is": "a minimum", "lengths_Å": {"O68–H97": 4.12, "O96–H97": 0.96, "Si79–O68": 1.63}, "stiff_vibrations_per_cm": [3835], "bonded_neighbours_Å": {"O68": "Si79 1.63, Si62 1.64", "Si79": "F100 1.59, O70 1.60, O80 1.63, O68 1.63", "O96": "H97 0.96, Si72 1.63", "H97": "O96 0.96"}, "bader_charges_e": {"O68": -1.67, "Si79": 3.35, "O96": -1.43, "H97": 0.62}, "gap_eV": {"r²SCAN+rVV10": 6.31, "HSE06-D3(BJ)": 7.43}, "band_edges_from_the_vacuum_eV": {"r²SCAN+rVV10": {"highest_filled": -8.29, "lowest_empty": -1.98}, "HSE06-D3(BJ)": {"highest_filled": -9.22, "lowest_empty": -1.78}}, "dipole_e_Å": -0.55, "angles_deg": {"Si79–O68–Si62": 129}}, {"state": "the arriving gas", "is": "a molecule of HF", "lengths_Å": {"F101–H102": 0.92}, "stiff_vibrations_per_cm": [4095], "bonded_neighbours_Å": {"F101": "H102 0.92", "H102": "F101 0.92"}, "bader_charges_e": {"F101": -0.72, "H102": 0.72}, "homo_lumo_gap_eV": {"r²SCAN+rVV10": 9.73, "HSE06-D3(BJ)": 10.74}}, {"state": "the adsorbed complex", "is": "a minimum off the path, the lowest that was found with the gas whole, which may lie at another site", "energy_eV": -0.69, "lengths_Å": {"F101–H102": 0.95, "H102–O96": 1.7, "F101–H99": 2.01}, "stiff_vibrations_per_cm": [3387, 3480], "bonded_neighbours_Å": {"O96": "H97 0.98, Si72 1.62", "H99": "O98 0.97", "F101": "H102 0.95", "H102": "F101 0.95"}, "bader_charges_e": {"O96": -1.48, "H99": 0.64, "F101": -0.78, "H102": 0.75, "sum over the atoms from the gas": -0.03}, "gap_eV": {"r²SCAN+rVV10": 6.43, "HSE06-D3(BJ)": 7.59}, "dipole_e_Å": -0.66}, {"state": "the path's start", "is": "a minimum", "energy_eV": -0.51, "lengths_Å": {"Si79–F101": 4.02, "O96–H102": 1.7, "O68–H97": 3.33, "F101–H102": 0.95, "O96–H97": 0.97, "Si79–O68": 1.64}}, {"state": "saddle 1", "is": "a saddle", "energy_eV": 0.67, "lengths_Å": {"Si79–F101": 1.85, "O96–H102": 1.12, "O68–H97": 3.48, "F101–H102": 1.22, "O96–H97": 1.0, "Si79–O68": 1.74}, "angles_deg": {"H102–F101–Si79": 104, "O68–Si79–F101": 81, "F101–H102–O96": 164, "H97–O96–H102": 113, "O96–H97–O68": 69, "Si79–O68–H97": 87}, "imaginary_wavenumber_per_cm": 103, "stiff_vibrations_per_cm": [1307, 1517, 1700, 3113], "bonded_neighbours_Å": {"O68": "Si62 1.61, Si79 1.74", "Si79": "F100 1.62, F101 1.85, O80 1.66, O70 1.66, O68 1.74", "O96": "H97 1.00, H102 1.12, Si72 1.69", "H97": "O96 1.00", "F101": "H102 1.22, Si79 1.85", "H102": "O96 1.12, F101 1.22"}, "bader_charges_e": {"O68": -1.66, "Si79": 3.36, "O96": -1.44, "H97": 0.66, "F101": -0.82, "H102": 0.7, "sum over the atoms from the gas": -0.12}, "gap_eV": {"r²SCAN+rVV10": 6.06, "HSE06-D3(BJ)": 7.19}, "dipole_e_Å": -0.81}, {"state": "intermediate 1", "is": "a minimum", "energy_eV": 0.65, "lengths_Å": {"Si79–F101": 1.72, "O96–H102": 1.03, "O68–H97": 3.44, "F101–H102": 1.44, "O96–H97": 1.01, "Si79–O68": 1.79}}, {"state": "saddle 2", "is": "a saddle", "energy_eV": 0.96, "lengths_Å": {"Si79–F101": 1.68, "O96–H102": 1.02, "O68–H97": 2.15, "F101–H102": 1.53, "O96–H97": 0.99, "Si79–O68": 1.88}, "angles_deg": {"H102–F101–Si79": 100, "O68–Si79–F101": 84, "F101–H102–O96": 150, "H97–O96–H102": 100, "O96–H97–O68": 118, "Si79–O68–H97": 95}, "imaginary_wavenumber_per_cm": 233, "stiff_vibrations_per_cm": [1650, 2922, 3434], "bonded_neighbours_Å": {"O68": "Si62 1.61, Si79 1.88", "Si79": "O80 1.63, O70 1.69, O68 1.88, F100 1.64, F101 1.68", "O96": "H97 0.99, H102 1.02, Si72 1.77", "H97": "O96 0.99", "F101": "Si79 1.68", "H102": "O96 1.02"}, "bader_charges_e": {"O68": -1.65, "Si79": 3.36, "O96": -1.36, "H97": 0.66, "F101": -0.85, "H102": 0.68, "sum over the atoms from the gas": -0.17}, "gap_eV": {"r²SCAN+rVV10": 6.1, "HSE06-D3(BJ)": 7.24}, "dipole_e_Å": -0.7}, {"state": "the path's end", "is": "a minimum", "energy_eV": -1.5, "lengths_Å": {"Si79–F101": 1.58, "O96–H102": 0.96, "O68–H97": 0.96, "F101–H102": 2.64, "O96–H97": 2.99, "Si79–O68": 4.08}, "stiff_vibrations_per_cm": [3813, 3845], "bonded_neighbours_Å": {"O68": "H97 0.96, Si62 1.61", "Si79": "F100 1.57, F101 1.58, O80 1.61, O70 1.61", "O96": "H102 0.96, Si72 1.62", "H97": "O68 0.96", "F101": "Si79 1.58", "H102": "O96 0.96"}, "bader_charges_e": {"O68": -1.45, "Si79": 3.37, "O96": -1.44, "H97": 0.62, "F101": -0.86, "H102": 0.62, "sum over the atoms from the gas": -0.24}, "gap_eV": {"r²SCAN+rVV10": 6.31, "HSE06-D3(BJ)": 7.42}, "dipole_e_Å": -0.52}]}, "structures": {"about": "Positions in Å of the reacting groups and the atoms that hold them, with the vacuum along +z. The minima and saddles are r²SCAN+rVV10's. The slab is periodic in its plane, so two bonded atoms may be printed a cell apart.", "the path's start": "Si62 13.22 6.13 12.76; O68 11.69 6.15 13.36; O70 9.68 6.84 14.93; Si72 8.57 5.73 14.53; Si79 11.28 6.58 14.89; O80 12.10 7.89 15.38; O96 9.33 4.28 14.53; H97 9.32 3.84 13.66; F100 11.66 5.41 15.86; F101 10.33 3.12 16.68; H102 10.01 3.55 15.90", "saddle 1": "Si62 13.25 6.15 12.82; O68 11.81 6.19 13.53; O70 9.77 6.71 14.96; Si72 8.60 5.75 14.49; Si79 11.39 6.39 15.21; O80 12.25 7.80 15.44; O96 9.32 4.23 14.29; H97 9.22 3.88 13.36; F100 11.38 6.11 16.80; F101 11.44 4.55 15.15; H102 10.38 4.24 14.65", "saddle 2": "Si62 13.23 6.16 12.87; O68 11.79 6.21 13.60; O70 9.76 7.03 14.67; Si72 8.71 5.89 14.40; Si79 11.27 6.69 15.34; O80 12.36 7.87 15.54; O96 9.73 4.46 14.15; H97 10.30 4.68 13.37; F100 10.67 6.82 16.86; F101 11.56 5.06 15.67; H102 10.43 4.41 14.88", "the path's end": "Si62 12.92 6.08 12.62; O68 11.32 5.98 12.45; O70 9.78 7.06 14.96; Si72 8.84 5.79 14.54; Si79 10.72 7.42 16.22; O80 12.03 8.28 15.85; O96 9.64 4.39 14.52; H97 10.97 5.21 11.98; F100 9.90 8.21 17.29; F101 11.16 6.05 16.88; H102 10.25 4.20 15.24"}, "run_times": ["r²SCAN+rVV10 relaxation, with the learned potential PET-MAD choosing the steps, 14 runs (100 to 102 atoms): 52 to 243 s each on 16 vCPUs (AMD EPYC, Intel Xeon, Intel Xeon 6975P-C).", "r²SCAN+rVV10 single point, with a search for lower electronic states, 19 runs (100 to 102 atoms): 35 to 255 s each on 16 vCPUs (AMD EPYC, AMD EPYC 9755, AMD EPYC 9R45, Intel Xeon).", "search for the lowest product with the learned potential PET-MAD and D3(BJ), 2 runs (102 atoms): 661 to 709 s each on 16 vCPUs (AMD EPYC).", "search for the step's paths with the learned potential PET-MAD and D3(BJ) (102 atoms): 5,723 s on 16 vCPUs (AMD EPYC).", "starts for a second search with the learned potential PET-MAD and D3(BJ) (102 atoms): 688 s on 8 vCPUs (AMD EPYC).", "searches for saddles and their ends with a learned potential, and not DFT (102 atoms): 240 s on one shared H100.", "single points on a second search's paths with the learned potential PET-MAD and D3(BJ) (102 atoms): 191 s on 4 vCPUs (AMD EPYC).", "r²SCAN+rVV10 relaxation of a molecule in the DFT code, with the learned potential PET-MAD choosing the steps (2 atoms): 11 s on 8 vCPUs (AMD EPYC).", "r²SCAN+rVV10 single point of a molecule in the DFT code, with a search for lower electronic states (2 atoms): 17 s on 8 vCPUs (AMD EPYC).", "r²SCAN+rVV10 search for saddles and their ends in the DFT code, with the learned potential PET-MAD choosing the steps (102 atoms): 884 s on 16 vCPUs (AMD EPYC).", "first guesses at the step's saddles with the learned potential PET-MAD and D3(BJ) (102 atoms): 336 s on 16 vCPUs (Intel Xeon).", "relaxations with a learned potential, and not DFT (102 atoms): 86 s on one shared H100.", "checks of the proposed structures with the learned potential PET-MAD and D3(BJ) (102 atoms): 110 s on 8 vCPUs (AMD EPYC).", "rev-vdW-DF2 single point, with a search for lower electronic states, 2 runs (100 to 102 atoms): 29 to 78 s each on 16 vCPUs (AMD EPYC, Intel Xeon).", "RPBE single point, with a search for lower electronic states, 2 runs (100 to 102 atoms): 22 to 23 s each on 16 vCPUs (AMD EPYC).", "HSE06-D3(BJ) single point, with a search for lower electronic states, 2 runs (100 to 102 atoms): 223 to 246 s each on 16 vCPUs (Intel Xeon).", "ωB97M-V single point, with a search for lower electronic states, 2 runs (100 to 102 atoms): 447 to 490 s each on 16 vCPUs (AMD EPYC).", "rev-vdW-DF2 single point of a molecule in the DFT code, with a search for lower electronic states (2 atoms): 9 s on 8 vCPUs (AMD EPYC).", "RPBE single point of a molecule in the DFT code, with a search for lower electronic states (2 atoms): 6 s on 8 vCPUs (AMD EPYC).", "HSE06-D3(BJ) single point of a molecule in the DFT code, with a search for lower electronic states (2 atoms): 12 s on 8 vCPUs (AMD EPYC).", "ωB97M-V single point of a molecule in the DFT code, with a search for lower electronic states (2 atoms): 30 s on 8 vCPUs (AMD EPYC).", "rev-vdW-DF2 single points on 4 structures in the DFT code, with a search for lower electronic states (102 atoms): 169 s on 16 vCPUs (Intel Xeon).", "RPBE single points on 4 structures in the DFT code, with a search for lower electronic states (102 atoms): 192 s on 16 vCPUs (AMD EPYC).", "HSE06-D3(BJ) single points on 4 structures in the DFT code, with a search for lower electronic states (102 atoms): 1,781 s on 16 vCPUs (Intel Xeon).", "ωB97M-V single points on 4 structures in the DFT code, with a search for lower electronic states (102 atoms): 6,615 s on 16 vCPUs (Intel Xeon).", "r²SCAN+rVV10 force constants by finite differences in the DFT code, 5 runs (100 to 102 atoms): 534 to 1,207 s each on 16 vCPUs (AMD EPYC, Intel Xeon).", "r²SCAN+rVV10 force constants by finite differences in the DFT code (2 atoms): 25 s on 8 vCPUs (AMD EPYC).", "single points of a molecule or a capped cluster in HSE06-D3(BJ), ωB97M-V, r²SCAN+rVV10, in a triple-zeta basis, in the DFT code, 7 runs (2 to 17 atoms): 3 to 37 s each on 8 vCPUs (AMD EPYC, Intel Xeon).", "CCSD(T) of a molecule or a capped cluster in a triple-zeta basis, with MP2 in a quadruple-zeta one, in the DFT code, 6 runs (15 to 17 atoms): 47 to 148 s each on 16 vCPUs (AMD EPYC, Intel Xeon).", "CCSD(T) of a molecule or a capped cluster in a triple-zeta basis, with MP2 in a quadruple-zeta one, in the DFT code (2 atoms): 4 s on 8 vCPUs (AMD EPYC)."]}